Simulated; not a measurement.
{"formula": "C30H32N2", "space_group": "P-1", "property": "spin–orbit splittings at the band edges", "method": {"name": "r²SCAN with spin–orbit coupling", "program": "dft", "known_error": "In our tests on 11 semiconductors with no atom heavier than tellurium, r²SCAN's split-off energies were typically 5% under the measured ones (in Carrier and Wei, arXiv:cond-mat/0403409), while its gaps are usually too narrow, and its spin splittings have had only one test against measurement (Sakano et al., arXiv:1205.3005)."}, "notes": ["The bands, and so the gap, were made self-consistent with spin–orbit coupling, with no atom moved.", "The crystal has an inversion, which with time reversal keeps every level twofold, so no band's spins are split.", "Coordinates of k are in the reciprocal axes of the conventional cell.", "The remaining notes are on the crystal's structure and ground state.", "In a crystal of molecules, the gap in r²SCAN+rVV10 was typically 35 to 45% narrower than by G₀W₀ in our tests."], "structure": {"cell": {"a": 6.076, "b": 9.011, "c": 10.992, "alpha": 75.81, "beta": 83.87, "gamma": 76.91}, "sites": [["C", "2i", -0.0163, 0.3981, 0.2652], ["C", "2i", 0.1119, 0.6132, 0.309], ["C", "2i", 0.0969, 0.3387, 0.6314], ["C", "2i", 0.1521, 0.4824, 0.2573], ["C", "2i", 0.1449, 0.1988, 0.5737], ["C", "2i", 0.2254, 0.555, 0.6749], ["C", "2i", 0.2224, 0.113, 0.0605], ["C", "2i", 0.2479, 0.2538, 0.9793], ["C", "2i", 0.2651, 0.4239, 0.6241], ["C", "2i", 0.248, 0.9966, 0.7557], ["C", "2i", 0.3804, 0.0347, 0.1492], ["C", "2i", 0.4338, 0.3157, -0.0125], ["C", "2i", 0.4257, 0.9658, 0.5551], ["C", "2i", 0.4068, 0.7629, 0.924], ["C", "2i", 0.4313, 0.9045, 0.8427], ["H", "2i", -0.0109, 0.1533, 0.5782], ["H", "2i", 0.0173, 0.2963, 0.2249], ["H", "2i", 0.0785, 0.0635, 0.0538], ["H", "2i", 0.1242, 0.3151, 0.9101], ["H", "2i", 0.1434, 0.0871, 0.8004], ["H", "2i", 0.1352, 0.9205, 0.7455], ["H", "2i", 0.1931, 0.2364, 0.4744], ["H", "2i", 0.2439, 0.6788, 0.3024], ["H", "2i", 0.3137, 0.446, 0.2098], ["H", "2i", 0.357, 0.621, 0.6674], ["H", "2i", 0.261, 0.7141, 0.9186], ["H", "2i", 0.2928, 0.9241, 0.5195], ["H", "2i", 0.3621, 0.9243, 0.2121], ["H", "2i", 0.4277, 0.3864, 0.5775], ["H", "2i", 0.454, 0.4258, 0.925], ["H", "2i", 0.4729, 0.1362, 0.3845], ["N", "2i", 0.3295, 0.0767, 0.6332]], "relaxed_in": "r²SCAN+rVV10", "starting_structure": "a measured one from the Crystallography Open Database"}, "values": {"r²SCAN_gap_without_the_coupling_eV": 3.72, "r²SCAN_gap_with_the_coupling_eV": 3.72, "valence_top_at": "near k = (−0.08, 0.17, 0.08)", "conduction_bottom_at": "near k = (0.35, 0.46, −0.02)", "valence_spin_splitting_meV": 0, "valence_spin_splitting_coefficient_α_eV_Å": 0, "conduction_spin_splitting_meV": 0, "conduction_spin_splitting_coefficient_α_eV_Å": 0}, "ground_state": {"method": "r²SCAN+rVV10", "program": "dft", "energy_above_hull_meV_per_atom": 151, "magnetic_order": "none"}, "notes_on_the_results": {"notes": ["Without the coupling, neither edge is a threefold level that lies clear of the other bands, so no split-off energy is given.", "The remaining notes are on the crystal's structure and ground state.", "Its volume ends 7% smaller than in the measured structure from which it began. The calculation leaves out thermal and zero-point expansion."]}, "run_times": {"this_property": ["r²SCAN single point, 2 runs (64 atoms): 9 s (24 k-points) and 17 s (72 k-points) on 16 vCPUs (AMD EPYC).", "r²SCAN single point with band energies, 4 runs (64 atoms, 24 k-points): from 12 s (bands at 15 k-points) to 21 s (bands at 53 k-points) on 16 vCPUs (AMD EPYC), summing to 60 s.", "r²SCAN+SOC single point with band energies (64 atoms, 24 k-points, with a search for the band edges over many further k-points): 23 s on 16 vCPUs (AMD EPYC).", "Together these used 29 vCPU-minutes."]}}